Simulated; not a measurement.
{"formula": "K2AgAsCl6", "space_group": "R-3", "property": "band gap", "method": {"name": "HSE06, without phonons or spin–orbit coupling, but for the values that name the coupling", "program": "dft", "known_error": "In our tests on 80 compounds of Cu or Ag, HSE06 missed the measured gap by 0.35 eV on average, and was usually too narrow."}, "notes": ["HSE06's band edges were sought on its k-mesh, at points where the ground state's bands lie at or near their edges, and where its own levels pointed to a narrower gap. So a place that symmetry doesn't fix is usually taken from those bands, and is only rough.", "Coordinates of k are in the reciprocal axes of the conventional cell."], "structure": {"cell": {"a": 7.259, "c": 17.02}, "sites": [["K", "6c", 0, 0, 0.2506], ["Ag", "3a", 0, 0, 0], ["As", "3b", 0, 0, 0.5], ["Cl", "18f", 0.0157, 0.4398, 0.2497]], "relaxed_in": "r²SCAN+rVV10", "starting_structure": "a calculated one from the Alexandria database"}, "values": {"band_gap_eV": 2.45, "gap_type": "indirect", "valence_top_at": "zone-boundary point k = (0, 0.5, 1)", "conduction_bottom_at": "zone-boundary point k = (0.5, 0, 0.5)", "least_direct_gap_eV": 3.38, "least_direct_gap_at": "near k = (0.28, −0.17, 1.44)", "band_gap_with_spin_orbit_eV": 2.43}, "ground_state": {"method": "r²SCAN+rVV10", "program": "dft", "energy_above_hull_meV_per_atom": 10, "band_gap_eV": 1.79, "magnetic_order": "none"}, "notes_on_the_results": {"notes": ["The gap with spin–orbit coupling is HSE06's, less the 0.02 eV that the coupling takes from the gap in r²SCAN on this structure."]}, "run_times": {"this_property": ["HSE06 single point with band energies (10 atoms, 50 k-points, bands at 3 k-points): 35 s on 16 vCPUs (Intel Xeon).", "r²SCAN single point, 2 runs (10 atoms): 8 s (162 k-points) and 10 s (50 k-points) on 4 vCPUs (Intel Xeon).", "r²SCAN single point with band energies, 2 runs (10 atoms, 50 k-points): 11 s (bands at 32 k-points) and 15 s (bands at 41 k-points) on 4 vCPUs (Intel Xeon).", "r²SCAN+SOC single point with band energies (10 atoms, 50 k-points, with a search for the band edges over many further k-points): 12 s on 16 vCPUs (Intel Xeon).", "Together these used 15 vCPU-minutes.", "Of these, the runs added for a study of the band edges with spin–orbit coupling (methods run: r²SCAN, r²SCAN+SOC) used 6.1 vCPU-minutes.", "A calculation may also rest on runs that weren't added for it."]}}